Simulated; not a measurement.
{"formula": "BaCaGa3", "space_group": "Cmcm", "property": "orbital make-up of the electronic states", "method": {"name": "r²SCAN, with Löwdin's projections of the states", "program": "our DFT code", "known_error": "In our tests on 61 crystals, our DFT code and VASP agreed within 0.05 eV on a centre and 1 point on a share nine times in ten, but another choice of orbitals often changes a share by 10 to 60% of itself, and typically moves a centre by 0.1 eV, or by 0.3 for an early metal's d and 0.7 for a metal's p."}, "notes": ["Our DFT code projects the states on free atoms' orbitals, made orthogonal by Löwdin's method, and our own script averages over energy, so counts and shares are approximate.", "A shell's centre is the mean energy of the middle 80% of its filled states, over all its element's atoms, and its marks are the means around their 10% and 90% points. Its count includes its share of the bonds, so a formally empty shell has one too.", "Energies are from the Fermi level, and states are counted down to −17 eV. A shell may have gaps between its marks, so its centre is a mean and needn't be a level. Weight in a distant band can pull a mark far out, and the centre too.", "Densities of states are of both spins, and are converged to about 5%, except beside narrow peaks and in dips. Those at the Fermi level are averaged over about 0.1 eV, so beside a steep edge they take in its tail.", "The rest of the states lies in shells that aren't named, such as most elements' outer s, or in no orbital, as between the atoms. Most metals' empty p shells aren't projected on, so their neighbours' counts and shares take in part of that weight.", "The empty d shells of Ba and Ca are projected on for the shares, and not for the counts.", "The d shells of Ba and Ca are wide enough to take in part of the neighbours' states, so their weight at the Fermi level can be too high.", "These states are calculated without spin–orbit coupling, which would split Ba 5p."], "values": {"filled_shells": {"Ba 5p": {"electrons_per_atom": 6.0, "centre_eV": -13.42, "lower_mark_eV": -13.6, "upper_mark_eV": -12.7}, "Ga 4s": {"electrons_per_atom": 1.2, "centre_eV": -6.08, "lower_mark_eV": -8.0, "upper_mark_eV": -2.7}, "Ga 4p": {"electrons_per_atom": 2.7, "centre_eV": -1.84, "lower_mark_eV": -6.5, "upper_mark_eV": -0.3}}, "states_at_the_fermi_level_per_eV_per_atom": 0.67, "mean_states_per_eV_per_atom_in_ranges_from_the_fermi_level": {"−1.5 to 0 eV": 0.68, "−0.3 to 0 eV": 0.67, "0 to 0.3 eV": 0.55, "0 to 1.5 eV": 0.44}, "shares_at_the_fermi_level_percent": {"Ga 4p": 63, "Ba 5d": 18, "Ca 3d": 14, "Ga 4s": 1, "the rest": 4}, "states_at_the_fermi_level_per_eV_per_atom_of_its_element": {"Ba 5d": 0.6, "Ca 3d": 0.47, "Ga 4s": 0.01, "Ga 4p": 0.7}}, "structure": {"cell": {"a": 4.901, "b": 26.339, "c": 4.353}, "sites": [["Ba", "4c", 0, 0.0741, 0.25], ["Ca", "4c", 0, 0.7947, 0.25], ["Ga", "4c", 0, 0.3763, 0.25], ["Ga", "4c", 0, 0.4761, 0.25], ["Ga", "4c", 0, 0.6735, 0.25]], "relaxed_in": "r²SCAN", "starting_structure": "a calculated one from the Alexandria database"}, "ground_state": {"method": "r²SCAN", "program": "our DFT code", "energy_above_hull_meV_per_atom": 34, "magnetic_order": "none"}, "notes_on_the_results": {"notes": ["Within 1.5 eV of the Fermi level the density of states, per eV and atom and averaged over about 0.1 eV, is highest (1.09) at −0.50 eV. It stays above half of that from −1.18 to +0.18 eV. Within 1.5 eV of the Fermi level it is lowest (0.31) at +1.05 eV."]}, "run_times": {"this_property": ["Our DFT code, r²SCAN single point with density of states, 2 runs (10 atoms, 8×8×8 k-mesh, 2,940-point k-mesh for the density of states): 56 to 64 s each on 16 vCPUs (AMD EPYC).", "Of these, the runs added for the analysis of the shells (methods run: r²SCAN) used 15 vCPU-minutes.", "Of these, the runs added for the analysis of the Fermi level (methods run: r²SCAN) used 17 vCPU-minutes.", "A calculation may also rest on runs that weren't added for it."]}}